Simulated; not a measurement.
{"formula": "Sr2Zr3O8", "space_group": "C2/m", "property": "point defect", "of": {"defect": "interstitial O"}, "method": {"name": "r²SCAN supercell at one k-point, searched from several starting structures in PBEsol, relaxed in VASP, given its energies by single points in our DFT code, corrected for its size, and set against HSE06's band edges", "program": "VASP 6.6.1 for the supercells' structures, with our DFT code for their energies, our DFT code for the band edges and the permittivity, and pydefect 0.10.1 for the correction", "known_error": "This sort of defect wasn't checked systematically, but donors' levels deeper than 0.1 eV were 0.4 eV from measured ones on average, and anion vacancies' 0.6 eV; formation energies were 0.5 eV off for Schottky and Frenkel pairs, nearly all in halides, and a like calculation of neutral oxygen vacancies was 0.8 eV off. All those tests but the oxygen vacancies' had VASP's energies for the supercells, and not our DFT code's. The cells weren't relaxed again in our DFT code, which would usually change the energies only slightly."}, "notes": ["Charges from +4 to −2 were calculated, in a supercell of 65 atoms whose images lie 10.0 Å apart. There, at one mean-value k-point, away from Γ, VASP relaxed 24 defect structures with PBEsol, and then, with r²SCAN, the best at each charge that the defect held. A relaxation stops, often at its first step in the second functional, once it is predicted to gain under 4 meV more in the first or 8 meV in the second, and that gain is counted. One that runs out of steps may have up to 50 meV left. The size correction (after Kumagai and Oba) uses a static permittivity of 9.8 to 19.8 by axis.", "The remaining notes are on the crystal's structure and ground state.", "The gap in r²SCAN is typically 20 to 30% too narrow, by our tests."], "caution": "Some of these results are doubtful; see the notes after them.", "values": {"host_band_gap_eV": 5.5, "stable_charges": [3, 2, 1, 0, -2], "further_charges_may_be_stable": true, "transition_levels": [{"charges": "+3/+2", "above_valence_band_eV": 0.46, "below_conduction_band_eV": 5.05}, {"charges": "+2/+1", "above_valence_band_eV": 0.82, "below_conduction_band_eV": 4.69}, {"charges": "+1/0", "above_valence_band_eV": 1.04, "below_conduction_band_eV": 4.46}, {"charges": "0/-2", "above_valence_band_eV": 2.56, "below_conduction_band_eV": 2.94}], "formation_energy_with_fermi_level_at_valence_band_top_eV": {"+3": -0.57, "+2": -0.12, "+1": 0.7, "0": 1.74, "-2": 6.87}, "formation_energy_with_fermi_level_in_mid_gap_eV": 1.36, "growth_for_these_energies": {"favours_the_defect": "most", "chemical_potentials_from_elements_at_0_K_eV": {"O": -1.1}, "in_equilibrium_with": ["the phases into which the crystal would decompose, in its place", "O₂ gas at 1000 K and 1 bar"]}, "opposite_growth": {"chemical_potentials_from_elements_at_0_K_eV": {"O": -5.44}, "in_equilibrium_with": ["the phases into which the crystal would decompose, in its place", "solid SrZrO₃ from the Materials Project", "solid Sr₂Zr₇O₁₆ from the Materials Project", "solid ZrO (structure by analogy)"], "adds_to_formation_energy_eV": 4.34}, "unpaired_electrons": {"+3": 1, "+2": 0, "+1": 1, "0": 0, "-2": 0}}, "structure": {"cell": {"a": 11.857, "b": 6.581, "c": 5.492, "beta": 110.93}, "sites": [["Sr", "4i", 0.2801, 0, 0.842], ["Zr", "2a", 0, 0, 0], ["Zr", "4h", 0, 0.2631, 0.5], ["O", "4i", 0.0966, 0, 0.4079], ["O", "4i", 0.3972, 0, 0.5465], ["O", "8j", 0.1037, 0.2163, 0.8916]], "relaxed_in": "r²SCAN", "starting_structure": "a guess, made by putting other elements into a structure that a learned potential had relaxed, and scaling its cell"}, "ground_state": {"method": "r²SCAN", "program": "our DFT code", "energy_above_hull_meV_per_atom": 62, "magnetic_order": "none"}, "notes_on_the_results": {"notes": ["Aligned by the mean electrostatic potential, HSE06's valence-band top lies 0.73 eV below r²SCAN's, and its conduction-band bottom 0.35 eV above r²SCAN's, whose gap is 4.42 eV with the supercell's settings. Unless it is said below, a deep level stays put while those edges move, so its depth changes by that edge's shift.", "The formation energies and levels are from single points in our DFT code with r²SCAN, at the same k-point, on the structures that VASP relaxed: the perfect cell's and the defect's at charges of +4, +3, +2, +1, 0, −1 and −2, and also as the trapped hole distorts it. The elements' energies are our DFT code's too, as the chemical potentials are. The structures, the spins, the orbitals that decide which states count and the relaxation that follows a capture are VASP's. So are r²SCAN's own gap and band edges above, and the energy by which the perfect crystal traps a carrier, which therefore compares only roughly with the energies here.", "The level (0/−2) takes more than one electron at once, but there the charge −1 lies 0.03 eV higher with its hole self-trapped (and its self-interaction taken out), so near that a negative U isn't shown.", "At a charge of −2, it has 2 Zr at 2.00 to 2.11 Å, 1 O at 2.42 Å and 2 Sr at 2.54 to 2.60 Å, and one O atom has moved 1.4 Å away from it. At a charge of 0, it has 1 O at 1.51 Å, and one O atom has moved 0.9 Å away from it. At a charge of +1, with one unpaired electron and 52% of the atoms' spin on one O, it has 1 O at 1.41 Å. At a charge of +2, it has 2 O at 1.50 Å. At a charge of +3, with one unpaired electron and 85% of the atoms' spin on three O, it has 2 O at 1.37 Å.", "These energies put the crystal 62 meV per atom above its competing phases of other formulas, so it is taken as level with them, which narrows the chemical potentials' range or fixes them. From its element at 0 K, whatever else that would form, it costs 1.10 eV less.", "The following capture's numbers are only for information, and aren't settled, since one of its two states is never stable. At a charge of −1 the defect can capture an electron from the conduction-band bottom, which frees 2.98 eV. The atoms then move, by 3.1 amu^½ Å in mass-weighted distance, and give 1.55 eV to phonons, so the emission peaks at 1.42 eV. Of that relaxation, 0.42 eV is the correction for the cell's size, mostly for the ions' polarisation beyond it. The motion and its forces are only those within the cell. By the forces that set off that motion, the phonons' mean energy is 64 meV, and so the Huang–Rhys factor is 24. That makes the band 0.74 eV wide at half its height in the cold, and 0.81 eV at 300 K. The two states' parabolas cross 0.33 eV up, which is the classical barrier to capture without light. Any error in HSE06's gap passes into these energies. This capture is at the level (−1/−2), 2.53 eV above the valence-band top and 2.98 eV below the conduction-band bottom. That isn't among the levels above, since the state at a charge of −1 misses being stable by 0.03 eV where it comes nearest. In that state the hole traps itself. It is shared by two O, which close from 2.42 to 2.12 Å and hold 40% and 38% of its orbital.", "With the Fermi level at the valence-band top, the formation energy is 0.98 eV at a charge of +4 and 4.34 eV at −1. By these runs those charges are never stable, and in a larger cell the defect may not keep +4.", "O₂ is taken as no richer than at 1000 K and 1 bar, and all else is at 0 K. With the Fermi level less than 0.19 eV above the valence-band top, or less than 2.07 eV below the conduction-band bottom, its energy is below zero, so it would form until it had pushed the Fermi level back. No growth is in equilibrium with so unstable a crystal. Its own atoms' chemical potentials are on average 0.06 eV higher than those that are used, and one element's may be many times that, which would shift the formation energies, but not the levels.", "The level (+3/+2) lies inside r²SCAN's own valence band, and would leave the gap if it moved with that edge to HSE06's. By this method, the last hole at a charge of +3 and +2 is bound hardly more deeply, if at all, than one that traps itself in the perfect crystal, which gains 0.77 eV with its self-interaction avoided. So it may belong or pass to the host, and those charges may not be stable. The charge +1 is stable by only 0.11 eV, which is within this method's error, so it may not be stable at all. Each charge's spin was chosen at a k-point that splits degenerate levels, and in PBEsol unless another came close there, so a higher one may be the true one. Only its likeliest places were calculated, so a lower one may have been missed. Only the nearest neighbours are listed, so longer bonds may be left out. HSE06 often makes so wide a gap too narrow, by a few tenths of an eV or, in the widest, by over 2 eV, so levels may lie further from one edge or both than is given, and one just inside the true gap may be missed. The edges' error also passes into the formation energies of charged states, and of those with a shallow or localised carrier."]}, "run_times": {"this_property": ["Our DFT code, r²SCAN single point (13 atoms, 48 k-points): 6 s on 4 vCPUs (AMD EPYC).", "Our DFT code, HSE06 single point with band energies (13 atoms, 30 k-points, bands at 6 k-points): 82 s on 16 vCPUs (AMD EPYC).", "Our DFT code, r²SCAN single point with band energies (13 atoms, 100 k-points, bands at 4 k-points): 10 s on 4 vCPUs (AMD EPYC).", "Our DFT code, r²SCAN DFPT Γ-point phonons, permittivity and Born charges with their ground state (13 atoms, 48 k-points, further k-points of its own for the field's response): 20 s on 16 vCPUs (AMD EPYC).", "pydefect, finite-size charge corrections, 33 runs: 2 to 5 s each on 4 vCPUs (AMD EPYC), summing to 79 s.", "Our DFT code, r²SCAN single point, 9 runs (1 k-point): from 10 s (65 atoms) to 80 s (66 atoms, spin-polarised, charged cell) on 4 vCPUs (Intel Xeon), summing to 7.0 min.", "Our DFT code, r²SCAN single point with band energies (13 atoms, 100 k-points, bands at 15 k-points): 19 s on 4 vCPUs (Intel Xeon).", "Its runs, timed or not, include those on the perfect crystal, and any on an element, but not those behind its hull of competing phases."]}}